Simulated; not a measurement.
{"formula": "La5CoAg", "space_group": "C2/c", "property": "electric field gradients and quadrupole couplings", "method": {"name": "r²SCAN", "program": "dft", "known_error": "In our tests on 74 crystals, 83 quadrupole couplings of various elements lay typically 10% from the measured ones, and within 25% four times in five, though small ones can be far off."}, "notes": ["The gradients are for atoms at rest. Vzz is the tensor's principal value of largest size. A coupling is the size of eQVzz/h, for the isotope's tabulated quadrupole moment Q (Stone, IAEA, INDC(NDS)-0833, 2021). A site's number counts its element's sites in the structure's order.", "At La1, La2, La3 and Ag, a coarser mesh of k-points may change the gradient by up to a quarter, or by 0.04 × 10²¹ V/m² where it is small.", "The remaining notes are on the crystal's structure and ground state.", "r²SCAN puts the magnetic metals Cr, Fe and Co too low in energy beside many of their compounds, so one that has been made can seem unstable, most of all where that element is among its competing phases."], "caution": "Some of these results are doubtful; see the notes after them.", "structure": {"cell": {"a": 10.264, "b": 7.221, "c": 12.026, "beta": 106.98}, "sites": [["La", "4e", 0, 0.0386, 0.25], ["La", "8f", 0.1101, 0.3008, 0.5489], ["La", "8f", 0.2405, 0.2046, 0.1377], ["Co", "4a", 0, 0, 0], ["Ag", "4e", 0, 0.4641, 0.25]], "relaxed_in": "r²SCAN", "starting_structure": "a calculated one from the Alexandria database"}, "values": {"sites": {"La1": {"Vzz_1e21_V_per_m2": -17.8, "asymmetry": 0.78, "isotope": "139La", "quadrupole_coupling_size_MHz": 88.6, "highest_NQR_line_MHz": 17.7}, "La2": {"Vzz_1e21_V_per_m2": -7.44, "asymmetry": 0.61, "isotope": "139La", "quadrupole_coupling_size_MHz": 37.0, "highest_NQR_line_MHz": 7.63}, "La3": {"Vzz_1e21_V_per_m2": -9.95, "asymmetry": 0.83, "isotope": "139La", "quadrupole_coupling_size_MHz": 49.6, "highest_NQR_line_MHz": 9.84}, "Co": {"Vzz_1e21_V_per_m2": 13.4, "asymmetry": 0.05, "Vzz_axis": "towards a neighbouring La", "isotope": "59Co", "quadrupole_coupling_size_MHz": 136, "highest_NQR_line_MHz": 29.2}, "Ag": {"Vzz_1e21_V_per_m2": -4.13, "asymmetry": 0.35}}}, "ground_state": {"method": "r²SCAN", "program": "dft", "energy_above_hull_meV_per_atom": 82, "magnetic_order": "none"}, "notes_on_the_results": {"notes": ["Among the atoms of Co, Vzz lies along 2 different directions.", "By Löwdin's projections, Co's d orbitals hold 7.93 electrons, and dxy + dx²−y² − (dxz + dyz)/2 − dz² is +0.08, with z along the axis of Vzz. These counts move charge from anions to cations, so they compare only between sites with like neighbours, and to about 0.03 electron. A positive imbalance makes Vzz more positive, but uneven p orbitals, which aren't counted, often outweigh it.", "Where the asymmetry is near 1, Vzz's sign and axis say little."]}, "run_times": {"this_property": ["r²SCAN single point with electric field gradients, 2 runs (14 atoms): 33 s (240 k-points) and 54 s (500 k-points) on 16 vCPUs (Intel Xeon).", "r²SCAN single point (14 atoms, 240 k-points): 52 s on 16 vCPUs (Intel Xeon).", "Together these used 37 vCPU-minutes."]}}